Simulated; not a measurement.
{"formula": "MnPt8Cu2", "space_group": "C2/m", "property": "orbital make-up of the electronic states", "method": {"name": "r²SCAN, with Löwdin's projections of the states", "program": "our DFT code", "known_error": "In our tests on 61 crystals, our DFT code and VASP agreed within 0.05 eV on a centre and 1 point on a share nine times in ten, but another choice of orbitals often changes a share by 10 to 60% of itself, and typically moves a centre by 0.1 eV, or by 0.3 for an early metal's d and 0.7 for a metal's p."}, "notes": ["Our DFT code projects the states on free atoms' orbitals, made orthogonal by Löwdin's method, and our own script averages over energy, so counts and shares are approximate.", "A shell's centre is the mean energy of the middle 80% of its filled states, over all its element's atoms, and its marks are the means around their 10% and 90% points. Its count includes its share of the bonds, so a formally empty shell has one too.", "Energies are from the Fermi level, and states are counted down to −12 eV. A shell may have gaps between its marks, so its centre is a mean and needn't be a level. Weight in a distant band can pull a mark far out, and the centre too.", "Densities of states are of both spins, and are converged to about 5%, except beside narrow peaks and in dips. Those at the Fermi level are averaged over about 0.1 eV, so beside a steep edge they take in its tail.", "The rest of the states lies in shells that aren't named, such as most elements' outer s, or in no orbital, as between the atoms. Most metals' empty p shells aren't projected on, so their neighbours' counts and shares take in part of that weight.", "These states are calculated without spin–orbit coupling, which would split Pt 5d.", "The remaining notes are on the crystal's structure and ground state.", "r²SCAN can give a metal moments that are too large, or that the real one lacks, and can choose the wrong order."], "structure": {"cell": {"a": 13.945, "b": 3.885, "c": 6.154, "beta": 105.84}, "sites": [["Mn", "2a", 0, 0, 0], ["Pt", "4i", 0.0958, 0, 0.4499], ["Pt", "4i", 0.1819, 0, 0.9148], ["Pt", "4i", 0.3621, 0, 0.812], ["Pt", "4i", 0.4523, 0, 0.2742], ["Cu", "4i", 0.2733, 0, 0.3657]], "relaxed_in": "r²SCAN", "starting_structure": "a calculated one from the Alexandria database"}, "values": {"filled_shells": {"Mn 3d": {"electrons_per_atom": 5.5, "centre_eV": -2.91, "lower_mark_eV": -5.3, "upper_mark_eV": -1.0}, "Pt 5d": {"electrons_per_atom": 9.0, "centre_eV": -3.39, "lower_mark_eV": -6.0, "upper_mark_eV": -0.7}, "Cu 3d": {"electrons_per_atom": 9.7, "centre_eV": -2.34, "lower_mark_eV": -4.1, "upper_mark_eV": -1.0}}, "states_at_the_fermi_level_per_eV_per_atom": 0.8, "mean_states_per_eV_per_atom_in_ranges_from_the_fermi_level": {"−1.5 to 0 eV": 1.3, "−0.3 to 0 eV": 0.91, "0 to 0.3 eV": 0.69, "0 to 1.5 eV": 0.45}, "shares_at_the_fermi_level_percent": {"Pt 5d": 82, "Cu 3d": 7, "Mn 3d": 3, "the rest": 9}, "states_at_the_fermi_level_per_eV_per_atom_of_its_element": {"Mn 3d": 0.23, "Pt 5d": 0.9, "Cu 3d": 0.29}}, "ground_state": {"method": "r²SCAN", "program": "our DFT code", "energy_above_hull_meV_per_atom": 38, "magnetic_order": "antiferromagnetic"}, "notes_on_the_results": {"notes": ["Within 1.5 eV of the Fermi level the density of states, per eV and atom and averaged over about 0.1 eV, is highest (1.52) at −1.15 eV. Within 1.5 eV of the Fermi level it is lowest (0.30) at the upper end of that range."]}, "run_times": {"this_property": ["Our DFT code, r²SCAN single point with density of states (22 atoms, 10×10×10 k-mesh, 18×18×18 k-mesh for the density of states, spin-polarised): 25 min on 16 vCPUs (AMD EPYC)."]}}